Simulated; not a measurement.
{"formula": "Li2NiP2", "space_group": "P4/mbm", "property": "plasma frequency and Fermi velocity", "method": {"name": "r²SCAN", "program": "The DFT code and BoltzTraP2 26.3.1", "known_error": "In our tests on 28 metals, its plasma frequencies missed the measured ones by 13% in the median and were mostly too high, most of all in the magnets Fe and FeSn, at 1.7 and 2.6 times the measured."}, "notes": ["BoltzTraP2 interpolated the bands from 2418 irreducible k-points. The sums over the Fermi surface are at 300 K, without spin–orbit coupling. The plasma frequency is Drude's, unscreened. All electrons are taken to have one mean free path λ, which isn't calculated. Correlations that make electrons heavier are left out."], "structure": {"cell": {"a": 5.691, "c": 4.136}, "sites": [["Li", "4g", 0.1725, 0.6725, 0], ["Ni", "2b", 0, 0, 0.5], ["P", "4h", 0.3615, 0.8615, 0.5]], "relaxed_in": "r²SCAN", "starting_structure": "a calculated one from the Alexandria database"}, "values": {"plasma_frequency_eV": 3.74, "rms_fermi_velocity_1e5_m_per_s": 4.96, "resistivity_times_mean_free_path_1e-16_ohm_m2": 18.1, "lowest_plasma_frequency_eV": 3.08, "highest_plasma_frequency_eV": 4.04, "resistivity_times_mean_free_path_along_best_axis_1e-16_ohm_m2": 15.7, "resistivity_times_mean_free_path_along_worst_axis_1e-16_ohm_m2": 26.1}, "ground_state": {"method": "r²SCAN", "program": "dft", "energy_above_hull_meV_per_atom": 10, "magnetic_order": "none"}, "notes_on_the_results": {"notes": ["The plasma frequency is 4.04 eV in the ab plane and 3.08 along c, with a root mean square of 3.74. On their own k-mesh, these sums have 0.29 states per eV and atom at the Fermi level.", "The resistivity times λ is 15.7 × 10⁻¹⁶ Ω m² in the ab plane and 26.1 along c, with a harmonic mean of 18.1.", "The remaining notes are on the crystal's structure and ground state.", "The crystal lies 10 meV per atom above another structure of this formula, one from our own calculations in space group P2_1/c."]}, "run_times": {"this_property": ["r²SCAN single point with band energies (10 atoms, 320 k-points, bands at 69 k-points): 16 s on 4 vCPUs (Intel Xeon).", "r²SCAN single point with band energies, 9 runs (10 atoms, 320 k-points): from 6 s (bands at 150 k-points) to 13 s (bands at 1,209 k-points) on 16 vCPUs (Intel Xeon), summing to 81 s.", "BoltzTraP2, band interpolation and Boltzmann transport, 5 runs (10 atoms, 4 bands): from 4 s (69 irreducible k-points) to 42 s (2,418 irreducible k-points) on 4 vCPUs (AMD EPYC), summing to 67 s.", "Together these used 27 vCPU-minutes."]}}